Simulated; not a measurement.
{"formula": "SrCuF6", "space_group": "R-3m", "property": "magnetic moments under pressure", "method": {"name": "r²SCAN, from cells of slightly less and more volume with the shape and atoms relaxed, at 0 K", "program": "dft", "known_error": "In our tests of r²SCAN on three strongly magnetic metals, the net moment's fall with pressure was within 12% of the measured one in two of them, but three times too small in YFe₂, and in 29 crystals whose d ln m/d ln V was 1 or more, another meta-GGA found no magnetic order in half, and typically differed by a factor of two in the rest."}, "notes": ["The remaining notes are on the crystal's structure and ground state.", "Without a U, r²SCAN can turn an insulating oxide or halide with moments into a metal.", "r²SCAN can give a metal moments that are too large, or that the real one lacks, and can choose the wrong order."], "caution": "The crystal's structure or ground state is in some doubt; see the notes after the results.", "structure": {"cell": {"a": 7.161, "c": 6.619}, "sites": [["Sr", "3a", 0, 0, 0], ["Cu", "3b", 0, 0, 0.5], ["F", "18h", 0.1162, 0.8838, 0.6681]], "relaxed_in": "r²SCAN", "starting_structure": "a calculated one from the Alexandria database"}, "values": {"log_moment_slope_with_log_volume": 0.0, "hydrostatic_bulk_modulus_GPa": 65.4}, "ground_state": {"method": "r²SCAN", "program": "dft", "energy_above_hull_meV_per_atom": 0, "magnetic_order": "ferromagnetic", "kind_of_order_is_decided_in_this_method": false}, "notes_on_the_results": {"notes": ["With 2% less and more volume (steps of 0.02 in ln V), and the shape and atoms relaxed, in the same magnetic order, the pressure changes by +1.39 and −1.22 GPa, which is a bulk modulus of 65.4 GPa. Each 1% of volume changes a by 0.40% and c by 0.20%.", "The integral of the spin density's size, which is 0.14 μB per atom, changes by 0.00% when squeezed and by −0.01% when stretched, so d ln m/d ln V is 0.00. The net moment doesn't change.", "The remaining notes are on the crystal's structure and ground state.", "The magnetic order is undecided, since the lowest states are too close to rank with confidence.", "The Cu ions lie on a symmetry axis and, by a rough count from the net moment, may have their d level partly filled. Uniform strains that split it led to no clearly lower state, but no run started from a Jahn–Teller distortion that alternates from ion to ion. So r²SCAN could have missed a gap that needs such a distortion, or an order of the orbitals or charges."]}, "run_times": {"this_property": ["r²SCAN relaxation in a fixed cell, 7 runs (8 atoms, 1,024 k-points, spin-polarised): from 11 s (1 step) to 18 s (3 steps) on 16 vCPUs (AMD EPYC), summing to 1.7 min."]}}